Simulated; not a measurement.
{"formula": "CsH", "space_group": "Fm-3m", "property": "the elastic constants, and the bulk, shear and Young's moduli", "method": {"name": "small strains, starting from the crystal as relaxed in rVV10", "program": "VASP 6.6.1", "run_in": "rVV10", "as_run": ["VASP strained the relaxed crystal, in rVV10."], "in_general": "The cell is strained slightly along each independent direction, its atoms are relaxed, and the elastic constants are read from the stresses, in the ground state's own method and magnetic order. The moduli are Hill's means for a dense polycrystal at 0 K. They say how a perfect crystal gives at first, and nothing of when it yields or breaks. Our DFT code, VASP or ABINIT gives the forces and stresses, and our own scripts fit the constants to them. Outside our DFT code they also relax the atoms, and they correct VASP's stress for its cutoff."}, "notes": ["VASP strained the relaxed crystal, in rVV10."], "structure": {"cell": {"a": 6.272}, "sites": [["Cs", "4a", 0, 0, 0], ["H", "4b", 0.5, 0.5, 0.5]], "relaxed_in": "rVV10", "starting_structure": "a measured one from the Crystallography Open Database"}, "values": {"bulk_modulus_in_GPa": 12, "shear_modulus_in_GPa": 8, "Young's_modulus_in_GPa": 19}, "notes_on_the_results": {"notes": ["Elastic constants in GPa (atoms relaxed under strains of about 1%): C₁₁ = 30.0, C₁₂ = 2.4, C₄₄ = 5.0.", "A polycrystal, by Hill's mean: bulk modulus 11.6 GPa, shear modulus 7.6 GPa, Young's modulus 18.8 GPa, Poisson's ratio 0.23."]}, "run_times": {"this_calculation": ["The learned potential PET-OMat, finite-difference Hessian to precondition DFT's relaxation, 2 runs (2 atoms): 1 s each on 4 vCPUs (AMD EPYC).", "VASP, rVV10 relaxation in a fixed cell for the elastic constants, 2 runs (2 atoms, 7×7×7 k-mesh, 1 step): 18 to 23 s each on 16 vCPUs (Intel Xeon).", "Together these used 11 vCPU-minutes."]}}